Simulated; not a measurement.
{"formula": "KHTeOF4", "space_group": "P2_1", "property": "Raman spectrum", "method": {"name": "harmonic modes at Γ, from force constants, Born charges and Raman tensors by perturbation theory in r²SCAN, with Placzek's formula for a powder's areas at 532 nm and 300 K, off resonance", "program": "The DFT code, with our own scripts for the modes, their symmetries and their areas", "known_error": "In our tests on 40 insulators, half of 110 measured Raman lines were met within 1.4%, and nine in ten within 7%; the line of largest area was the one that is measured strongest in 8 of 10 crystals (whose spectra we took from memory), and no efficiency was set against a measured one."}, "notes": ["Strongest means of largest area. Widths aren't calculated, and a narrow line may stand taller.", "Only a few kinds of bond are examined in naming a mode's motion, so it may also stretch others.", "Stability away from Γ wasn't calculated.", "The values leave out spin–orbit coupling.", "The remaining notes are on the crystal's structure and ground state.", "The gap of a halide in r²SCAN is typically 25 to 35% too narrow, by our tests."], "caution": "Some of these results are doubtful; see the notes after them.", "values": {"lines_allowed_by_symmetry": 45, "strongest_line_cm-1": 490, "strongest_line_percent_of_area": 17, "strongest_line_efficiency_1e-9_per_cm_per_sr": 41, "total_efficiency_1e-9_per_cm_per_sr": 240, "lines": [{"frequency_cm-1": 50, "symmetry": "B", "area_percent_of_strongest": 34, "kinetic_energy_and_motion": "Te 43%, F 32%, K 17%; shifts HTeOF₄ groups"}, {"frequency_cm-1": 55, "symmetry": "A", "area_percent_of_strongest": 16, "kinetic_energy_and_motion": "F 88%; turns HTeOF₄ groups"}, {"frequency_cm-1": 56, "symmetry": "A", "area_percent_of_strongest": 7, "kinetic_energy_and_motion": "Te 51%, F 31%; shifts HTeOF₄ groups"}, {"frequency_cm-1": 59, "symmetry": "A", "area_percent_of_strongest": 3, "kinetic_energy_and_motion": "Te 59%, F 24%; shifts HTeOF₄ groups"}, {"frequency_cm-1": 70, "symmetry": "B", "area_percent_of_strongest": "<1", "kinetic_energy_and_motion": "F 86%; turns HTeOF₄ groups"}, {"frequency_cm-1": 81, "symmetry": "A", "area_percent_of_strongest": 13, "kinetic_energy_and_motion": "K 44%, F 43%"}, {"frequency_cm-1": 88, "symmetry": "B", "area_percent_of_strongest": 5, "kinetic_energy_and_motion": "K 58%, F 35%"}, {"frequency_cm-1": 102, "symmetry": "A", "area_percent_of_strongest": 8, "kinetic_energy_and_motion": "F 43%, K 41%"}, {"frequency_cm-1": 109, "symmetry": "B", "area_percent_of_strongest": 7, "kinetic_energy_and_motion": "F 66%, O 20%; turns HTeOF₄ groups"}, {"frequency_cm-1": 118, "symmetry": "A", "area_percent_of_strongest": 3, "kinetic_energy_and_motion": "F 46%, K 41%"}, {"frequency_cm-1": 122, "symmetry": "B", "area_percent_of_strongest": 4, "kinetic_energy_and_motion": "K 51%, F 37%"}, {"frequency_cm-1": 124, "symmetry": "A", "area_percent_of_strongest": 7, "kinetic_energy_and_motion": "F 79%; turns HTeOF₄ groups"}, {"frequency_cm-1": 134, "symmetry": "B", "area_percent_of_strongest": 7, "kinetic_energy_and_motion": "F 56%, K 28%; turns HTeOF₄ groups"}, {"frequency_cm-1": 136, "symmetry": "A", "area_percent_of_strongest": 5, "kinetic_energy_and_motion": "K 71%, F 21%"}, {"frequency_cm-1": 141, "symmetry": "B", "area_percent_of_strongest": 1, "kinetic_energy_and_motion": "K 47%, F 40%"}, {"frequency_cm-1": 150, "symmetry": "A", "area_percent_of_strongest": 1, "kinetic_energy_and_motion": "F 75%; bends HTeOF₄ groups"}, {"frequency_cm-1": 161, "symmetry": "A", "area_percent_of_strongest": 2, "kinetic_energy_and_motion": "F 59%, K 34%; bends HTeOF₄ groups"}, {"frequency_cm-1": 163, "symmetry": "B", "area_percent_of_strongest": "<1", "kinetic_energy_and_motion": "F 81%; bends HTeOF₄ groups"}, {"frequency_cm-1": 166, "symmetry": "B", "area_percent_of_strongest": 3, "kinetic_energy_and_motion": "F 52%, K 30%; bends HTeOF₄ groups"}, {"frequency_cm-1": 212, "symmetry": "B", "area_percent_of_strongest": 4, "kinetic_energy_and_motion": "F 87%; bends HTeOF₄ groups"}, {"frequency_cm-1": 215, "symmetry": "A", "area_percent_of_strongest": 15, "kinetic_energy_and_motion": "F 94%; bends HTeOF₄ groups"}, {"frequency_cm-1": 218, "symmetry": "A", "area_percent_of_strongest": 2, "kinetic_energy_and_motion": "F 86%; bends HTeOF₄ groups"}, {"frequency_cm-1": 222, "symmetry": "B", "area_percent_of_strongest": 13, "kinetic_energy_and_motion": "F 96%; bends HTeOF₄ groups"}, {"frequency_cm-1": 255, "symmetry": "B", "area_percent_of_strongest": 3, "kinetic_energy_and_motion": "F 69%, Te 24%; bends HTeOF₄ groups"}, {"frequency_cm-1": 263, "symmetry": "A", "area_percent_of_strongest": 17, "kinetic_energy_and_motion": "F 75%, Te 21%; bends HTeOF₄ groups"}, {"frequency_cm-1": 334, "symmetry": "A", "area_percent_of_strongest": 3, "kinetic_energy_and_motion": "O 56%, F 32%; bends HTeOF₄ groups"}, {"frequency_cm-1": 344, "symmetry": "B", "area_percent_of_strongest": 13, "kinetic_energy_and_motion": "O 57%, F 33%; bends HTeOF₄ groups"}, {"frequency_cm-1": 367, "symmetry": "B", "area_percent_of_strongest": 4, "kinetic_energy_and_motion": "F 38%, O 35%, Te 23%; bends HTeOF₄ groups"}, {"frequency_cm-1": 371, "symmetry": "A", "area_percent_of_strongest": 25, "kinetic_energy_and_motion": "O 59%, F 24%; bends HTeOF₄ groups"}, {"frequency_cm-1": 387, "symmetry": "B", "area_percent_of_strongest": 3, "kinetic_energy_and_motion": "F 64%, O 29%; stretches Te–F antisymmetrically"}, {"frequency_cm-1": 397, "symmetry": "A", "area_percent_of_strongest": 12, "kinetic_energy_and_motion": "F 80%, Te 17%; stretches Te–F antisymmetrically"}, {"frequency_cm-1": 420, "symmetry": "A", "area_percent_of_strongest": 4, "kinetic_energy_and_motion": "F 78%, Te 16%; stretches Te–F antisymmetrically"}, {"frequency_cm-1": 434, "symmetry": "B", "area_percent_of_strongest": 5, "kinetic_energy_and_motion": "F 78%, Te 18%; stretches Te–F antisymmetrically"}, {"frequency_cm-1": 451, "symmetry": "A", "area_percent_of_strongest": 25, "kinetic_energy_and_motion": "F 94%; stretches Te–F antisymmetrically"}, {"frequency_cm-1": 469, "symmetry": "B", "area_percent_of_strongest": 11, "kinetic_energy_and_motion": "F 87%; stretches Te–F"}, {"frequency_cm-1": 490, "symmetry": "A", "area_percent_of_strongest": 100, "kinetic_energy_and_motion": "F 93%; stretches Te–F"}, {"frequency_cm-1": 513, "symmetry": "B", "area_percent_of_strongest": 10, "kinetic_energy_and_motion": "F 93%; stretches Te–F"}, {"frequency_cm-1": 656, "symmetry": "A", "area_percent_of_strongest": 18, "kinetic_energy_and_motion": "H 80%, O 16%; bends HTeOF₄ groups"}, {"frequency_cm-1": 661, "symmetry": "B", "area_percent_of_strongest": 8, "kinetic_energy_and_motion": "H 74%, O 18%; bends HTeOF₄ groups"}, {"frequency_cm-1": 664, "symmetry": "B", "area_percent_of_strongest": 7, "kinetic_energy_and_motion": "O 65%, H 22%; stretches Te–O"}, {"frequency_cm-1": 673, "symmetry": "A", "area_percent_of_strongest": 78, "kinetic_energy_and_motion": "O 67%, H 19%; stretches Te–O"}, {"frequency_cm-1": 1143, "symmetry": "A", "area_percent_of_strongest": 2, "kinetic_energy_and_motion": "H 93%; bends HTeOF₄ groups"}, {"frequency_cm-1": 1143, "symmetry": "B", "area_percent_of_strongest": "<1", "kinetic_energy_and_motion": "H 93%; bends HTeOF₄ groups"}, {"frequency_cm-1": 3452, "symmetry": "B", "area_percent_of_strongest": 14, "kinetic_energy_and_motion": "H 94%; stretches O–H"}, {"frequency_cm-1": 3452, "symmetry": "A", "area_percent_of_strongest": 62, "kinetic_energy_and_motion": "H 94%; stretches O–H"}], "optical_modes_by_where_symmetry_allows_them": {"Raman and infrared": "23A + 22B"}, "mean_electronic_permittivity": 2.24}, "structure": {"cell": {"a": 4.965, "b": 6.824, "c": 7.575, "beta": 105.94}, "sites": [["K", "2a", 0.1686, 0, 0.2911], ["H", "2a", 0.25, 0.4582, 0.3713], ["Te", "2a", 0.4436, 0.9358, 0.8294], ["O", "2a", 0.4304, 0.393, 0.3844], ["F", "2a", 0.0866, 0.0158, 0.6321], ["F", "2a", 0.1722, 0.3418, 0.0387], ["F", "2a", 0.3389, 0.6509, 0.7809], ["F", "2a", 0.4009, 0.7038, 0.179]], "relaxed_in": "r²SCAN", "starting_structure": "a calculated one from the Materials Project"}, "ground_state": {"method": "r²SCAN", "program": "dft", "energy_above_hull_meV_per_atom": 0, "magnetic_order": "none"}, "notes_on_the_results": {"notes": ["The line at 673 cm⁻¹ is 78% as strong as the strongest, so the calculation's error could make them change places.", "In the vibration at 490 cm⁻¹, with the largest move of an atom taken as 0.1 Å, the first-order changes of length include +0.03 Å for Te–O (1.91 Å long), −0.10 to −0.02 Å for Te–F (1.99 to 2.05 Å long, and changing most at 1.99) and 0.00 to +0.10 Å for K–F (2.58 to 3.02 Å long, and changing most at 2.58).", "For the three strongest lines, the sites with at least 15% of the kinetic energy are: F4 (52%), F3 (20%) and F2 (18%) in the A line at 490 cm⁻¹; O (67%) and H (19%) in the A line at 673 cm⁻¹; H (94%) in the A line at 3452 cm⁻¹. An element's sites are numbered in the structure's order.", "Polar modes are given at their transverse frequencies, with only the Raman area that is scattered within about 15 cm⁻¹ of those. Their longitudinal and oblique waves scatter at other frequencies, up to 3489 cm⁻¹, and are left out of the lines, the total and the shares.", "The remaining notes are on the crystal's structure and ground state.", "The crystal's relaxation moved far from the starting structure."]}, "run_times": {"this_property": ["r²SCAN DFPT Γ-point phonons, permittivity and Born charges with their ground state (16 atoms, 40 k-points, further k-points of its own for the field's response): 39 s on 16 vCPUs (AMD EPYC).", "r²SCAN DFPT Raman tensors and χ⁽²⁾ with their ground state (16 atoms, 24 k-points, 36-point k-mesh for the density and further k-points of its own for the field's response): 44 s on 16 vCPUs (AMD EPYC).", "Together these used 22 vCPU-minutes."]}}